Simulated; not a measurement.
{"formula": "Na2VCl4", "space_group": "Cmmm", "property": "effective masses", "method": {"name": "r²SCAN+U without spin–orbit coupling or phonons, as the bare bands' conductivity masses, averaged over each edge's carriers at 300 K", "program": "The DFT code and BoltzTraP2 26.3.1"}, "notes": ["A carrier's mass is the harmonic mean over directions.", "The distance to the next band is the least at one k-point, among the states within 0.1 eV of the edge.", "The moments are held in their order, which a real crystal may have lost at 300 K. Another order, even of nearly the same energy, can halve or double a heavy mass.", "Values are capped at 50 mₑ. A heavier mass is only rough, and the interpolation's noise can make it far too light.", "These masses can depend strongly on the U, and with the same U two codes differed by a quarter in one of our tests. Real carriers in such a crystal may hop as small polarons, which are left out.", "The remaining notes are on the crystal's structure and ground state.", "In our tests on five chlorides and bromides, the gap in r²SCAN with a U was up to 1.5 eV too narrow.", "r²SCAN+U can choose the wrong magnetic order, or give one to a crystal that really has none."], "caution": "Some of these results are doubtful; see the notes after them.", "structure": {"cell": {"a": 8.023, "b": 11.089, "c": 3.761}, "sites": [["Na", "4e", 0.25, 0.25, 0], ["V", "2c", 0.5, 0, 0.5], ["Cl", "4g", 0.2873, 0, 0], ["Cl", "4j", 0, 0.2733, 0.5]], "relaxed_in": "r²SCAN+U (U = 1 eV on V)", "starting_structure": "a calculated one, made by putting other elements into a structure from the Materials Project or the Crystallography Open Database and relaxing it with the learned potential PET-OMat"}, "values": {"electron_mass_mₑ": 3.2, "electron_masses_by_direction_mₑ": {"along c": 1.5, "along a": 4.1, "along b": "over 50"}, "electron_density_of_states_mass_mₑ": 5.7, "effective_density_of_conduction_states_at_300_K_per_cm3": 3.4e+20, "distance_to_the_next_conduction_band_of_its_spin_eV": 0.11, "hole_mass_mₑ": 26, "hole_masses_by_direction_mₑ": {"along c": 21, "along b": 24, "along a": 37}, "hole_density_of_states_mass_mₑ": 22, "effective_density_of_valence_states_at_300_K_per_cm3": 2.6e+21, "distance_to_the_next_valence_band_of_its_spin_eV": 0.0}, "ground_state": {"method": "r²SCAN+U", "program": "dft", "energy_above_hull_meV_per_atom": 2, "magnetic_order": "antiferromagnetic", "kind_of_order_is_decided_in_this_method": false}, "notes_on_the_results": {"notes": ["Electrons: 1.49 mₑ along c, 4.10 along a and 50 along b, with a harmonic mean of 3.20. Their density-of-states mass, with all bands and valleys, is 5.69 mₑ. At the edge's own wavevector, the next band of its spin lies 0.24 eV higher. Among the states within 0.1 eV of the edge, that vertical distance falls to about 0.11 eV.", "The magnetic cell is twice as large as the crystal's primitive cell. That folds the bands, so the next band can be the same one, brought from another wavevector.", "The interpolation failed our checks on a uniform k-mesh of 150 points, so these masses are from one of 504, with any finer points near the band edges.", "The remaining notes are on the crystal's structure and ground state.", "The magnetic order is undecided, since the lowest states are too close to rank with confidence.", "The gap depends on the order: in r²SCAN+U and on the same k-points, another state, with a net moment of 3.0 μB per formula unit, has a gap that is 0.28 eV narrower."], "on_the_method": {"known_error": "We have no test on magnets or on bands as narrow as its electrons' and holes', whose masses depend strongly on the functional and the U, and whose real carriers often hop as small polarons."}}, "run_times": {"this_property": ["r²SCAN+U single point with band energies, 11 runs (14 atoms, 128 k-points, spin-polarised): from 10 s (bands at 36 k-points) to 57 s (bands at 320 k-points) on 16 vCPUs, summing to 5.0 min.", "BoltzTraP2, band interpolation and Boltzmann transport, 2 runs (14 atoms, 10 bands): 5 s (368 irreducible k-points) and 16 s (1,393 irreducible k-points) on 4 vCPUs (Intel Xeon).", "Together these used 81 vCPU-minutes."]}}